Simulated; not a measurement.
{"formula": "AlAs", "space_group": "F-43m", "property": "point defect", "of": {"defect": "Mg on Al's site"}, "method": {"name": "r²SCAN supercell at one k-point, searched from several starting structures in PBEsol, corrected for its size, and set against HSE06's band edges, with the energies of the states that are stable or nearly so from a larger supercell of 128 atoms", "program": "VASP 6.6.1, with our DFT code for the band edges and the permittivity, and pydefect 0.10.1 for the correction", "known_error": "Twenty-four acceptors' levels were 0.26 eV from measured ones on average, and mostly too deep, and localised holes were up to 0.8 eV too deep; formation energies were 0.5 eV off for Schottky and Frenkel pairs, nearly all in halides, and a like calculation of neutral oxygen vacancies was 0.8 eV off; those tests had no larger supercell, with which 21 acceptors' error fell from 0.22 to 0.16 eV."}, "notes": ["Charges from +1 to −1 were calculated, in a supercell of 54 atoms whose images lie 12.0 Å apart. There, at one mean-value k-point, away from Γ, VASP relaxed six defect structures with PBEsol, and then, with r²SCAN, the best at each charge that the defect held. A relaxation stops, often at its first step in the second functional, once it is predicted to gain under 4 meV more in the first or 8 meV in the second, and that gain is counted. One that runs out of steps may have up to 50 meV left. The size correction (after Kumagai and Oba) uses a static permittivity of 10.2.", "The remaining notes are on the crystal's structure and ground state.", "The gap in r²SCAN is typically 20 to 30% too narrow, by our tests."], "caution": "Some of these results are doubtful; see the notes after them.", "structure": {"cell": {"a": 5.678}, "sites": [["Al", "4a", 0, 0, 0], ["As", "4c", 0.25, 0.25, 0.25]], "relaxed_in": "r²SCAN", "starting_structure": "a measured one from the Crystallography Open Database"}, "values": {"host_band_gap_eV": 2.09, "stable_charges": [0, -1], "further_charges_may_be_stable": true, "transition_levels": [{"charges": "0/-1", "above_valence_band_eV": 0.31, "below_conduction_band_eV": 1.79}], "formation_energy_with_fermi_level_at_valence_band_top_eV": {"0": 1.2, "-1": 1.51}, "formation_energy_with_fermi_level_in_mid_gap_eV": 0.46, "growth_for_these_energies": {"favours_the_defect": "most", "chemical_potentials_from_elements_at_0_K_eV": {"Mg": -1.28, "Al": -1.19}, "in_equilibrium_with": ["solid Mg₃As₂ from the Materials Project", "solid MgAs₄ from the Materials Project"]}, "unpaired_electrons": {"0": 1, "-1": 0}}, "ground_state": {"method": "r²SCAN", "program": "our DFT code", "energy_above_hull_meV_per_atom": 0, "magnetic_order": "none"}, "notes_on_the_results": {"notes": ["Aligned by the mean electrostatic potential, HSE06's valence-band top lies 0.24 eV below r²SCAN's, and its conduction-band bottom 0.05 eV above r²SCAN's, whose gap is 1.81 eV with the supercell's settings. Unless it is said below, a deep level stays put while those edges move, so its depth changes by that edge's shift.", "With r²SCAN, VASP also relaxed the states that are stable or nearly so in a larger supercell, of 128 atoms whose images lie 16.1 Å apart, and corrected them likewise. That changed their energies by +0.12 eV at 0 with the hole trapped and −0.04 eV at −1. The results include those changes, while the structures, the relaxation that follows a capture and any other state's energy are the first cell's. Counting from the valence-band top, the first cell alone gave (0/−1) at 0.46 eV. A still larger cell might move (0/−1) by up to as much again, either way.", "At the level (0/−1) the hole is localised on a single As (one with 3 Al and 1 Mg neighbours), though it is at the point of spreading. Its energy is taken from the orbital that it empties, in the distorted cell with that orbital filled, since r²SCAN would spread it out, and moves with the valence-band top from r²SCAN to HSE06. It isn't known whether the defect can turn positive, since no starting structure put a second hole into the first one's distortion.", "At a charge of −1, it has 4 As at 2.53 Å, where Al had 4 As at 2.46 Å. At a charge of 0 the defect has the localised hole. 38% of its orbital is on one As, with 29% in all on three more As nearby. The first As's 3 bonds to Al, of 2.42 Å, lengthen by 0.05 Å, and its bond to Mg, of 2.53 Å, lengthens by 0.23 Å. The As moves 0.22 Å relative to those neighbours.", "The following capture's numbers are only for information, and aren't settled, since the carrier is loosely trapped, and in GaN such a one's emission came out 0.8 eV too low. At a charge of 0 the defect can capture an electron from the conduction-band bottom, which frees 1.79 eV. The atoms then move, by 2.5 amu^½ Å in mass-weighted distance, and give 0.43 eV to phonons, so the emission peaks at 1.36 eV. Of that relaxation, 0.07 eV is the correction for the cell's size, mostly for the ions' polarisation beyond it. The motion and its forces are only those within the cell. By the forces that set off that motion, the phonons' mean energy is 36 meV, and so the Huang–Rhys factor is 12. That makes the band 0.29 eV wide at half its height in the cold, and 0.38 eV at 300 K. The two states' parabolas cross 1.1 eV up, which is the classical barrier to capture without light. Any error in HSE06's gap passes into these energies.", "With the Fermi level less than 0.59 eV below the conduction-band bottom its energy is below zero, so it would form until it had pushed the Fermi level back.", "In GaN, two holes that spread as far over their neighbours as this one still came out about 0.2 eV too deep in the larger supercell. Only the nearest neighbours are listed, so longer bonds may be left out."]}, "run_times": {"this_property": ["Our DFT code, r²SCAN single point (2 atoms, 6×6×6 k-mesh): 4 s on 4 vCPUs (AMD EPYC).", "Our DFT code, HSE06 single point with band energies (2 atoms, 6×6×6 k-mesh, bands at 1 k-point): 5 s on 16 vCPUs (AMD EPYC).", "Our DFT code, r²SCAN single point with band energies (2 atoms, 7×7×7 k-mesh, bands at 4 k-points): 5 s on 4 vCPUs (AMD EPYC).", "Our DFT code, r²SCAN DFPT Γ-point phonons, permittivity and Born charges with their ground state (2 atoms, 7×7×7 k-mesh, 7×7×7 k-mesh for the density and further k-points of its own for the field's response): 6 s on 4 vCPUs (AMD EPYC).", "pydefect, finite-size charge corrections, 10 runs: 2 s each on 4 vCPUs (Intel Xeon), summing to 20 s.", "Its runs, timed or not, include those on the perfect crystal, and any on an element, but not those behind its hull of competing phases."]}}